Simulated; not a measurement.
{"series": "the step X• + H₂S → X–SH + H (X is the site's own atom), at the dangling bonds in a stack of SiO₂ on the polar faces of 4H-SiC", "what_changes": "the site", "about": "These values are gathered from the members' own records, and the series may have further members that aren't given here. A pair of members is compared in the methods that have both. The methods disagree on it if two put it in opposite orders, each by more than any stated margin, and it's otherwise too close to tell if one is within that margin. Signs are counted likewise. A percentage is null where the mean size is within the margin. Agreement between methods doesn't show that they're right.", "quantities": [{"quantity": "the barrier from the start, in eV", "methods_and_checks": ["Plane-wave PAW DFT, with waves that fade out about a cutoff of 510 eV and end at 561, the one k-point (¼, ¼, ¼) and 0.01 eV of Gaussian smearing. A learned potential proposed each route, and r²SCAN and HSE06 each relaxed its ends and its elastic band, unless a member's note says otherwise. The other hybrids are single points on HSE06's path, and the other functionals on r²SCAN's. Each member has its own lowest route, so the partner atoms can differ, as well as what the series changes. A route has a start and an end. Each is this route's own local minimum, with the reactants or the products side by side, and their lowest form can lie well under it. A site alone was relaxed once from the clean stack's structure, with no search for lower forms. Against 10 measured activation energies of H₂'s reaction with dangling bonds and of the H's loss, with zero-point terms, HSE06 was 0.35 eV off on average (16% of their size). That missed our marks, but beat predicting no change between like cases. The others' mean misses were: HISS 0.36 eV (17%), r²SCAN 0.39 eV (18%). At the Si and Ge of a channel, its barriers counted from H₂ in the gas were on average 0.33 eV too low (21%), and its energies to free an H atom 0.48 eV too high (18%). Some of the measured barriers count from H₂ dissolved in the oxide, which could move that first error by 0.1 eV (6%) either way. Those are all in Si, SiGe, SiC or SiO₂, and no other material's, passivant's or step's energy was checked."], "members": [{"member": "a dangling bond on C, backed by three Si, at H184, 0.8 Å into the 4H-SiC from interface 2, the C face, (000-1), of 4H-SiC under SiO₂", "note": "In HSE06 and r²SCAN the step between the relaxed ends differs from its name, as Si201–S283 also forms. In HSE06 and r²SCAN the end lies under 0.03 eV below the top, and so is hardly a minimum.", "HSE06": 2.16, "HISS": 2.34, "LC-ωPBE": 2.27, "r²SCAN": 2.32, "r²SCAN+rVV10": 2.27, "RPBE": 2.28}, {"member": "a dangling bond on Si, backed by three C, at H183, 0.8 Å into the 4H-SiC from interface 1, the Si face, (0001), of 4H-SiC under SiO₂", "note": "In HSE06 the path passes a well of at least 0.23 eV, so it is more than one step, and only one of its tops was climbed. In r²SCAN the end lies under 0.03 eV below the top, and so is hardly a minimum. In r²SCAN the path passes a well of at least 0.21 eV, so it is more than one step, and only one of its tops was climbed.", "HSE06": 1.67, "HISS": 1.7, "LC-ωPBE": 1.71, "r²SCAN": 1.6, "r²SCAN+rVV10": 1.58, "RPBE": 1.72}, {"member": "a dangling bond on Si, backed by three O, at H189, 4.6 Å into the amorphous SiO₂ from interface 1, the Si face, (0001), of 4H-SiC under SiO₂", "note": "In HSE06 the program warned that an end may lie above its minimum, which would make the barrier from it too low. In HSE06 the path dips at least 0.18 eV under its start on that side of the top, so the barrier from that dip is higher.", "HSE06": 0.36, "HISS": 0.35, "LC-ωPBE": 0.42, "r²SCAN": 0.29, "r²SCAN+rVV10": 0.29, "RPBE": 0.45}], "agreement": {"margin": 0.05, "all methods": {"on_each_member's_sign": {"agree": 3, "disagree": 0}, "on_each_pair's_order": {"agree": 3, "disagree": 0}}, "HISS against HSE06": {"on_each_member's_sign": {"agree": 3, "disagree": 0}, "on_each_pair's_order": {"agree": 3, "disagree": 0}, "mean_difference": 0.0667, "mean_absolute_difference_as_percent_of_the_mean_size": 5.3, "mean_absolute_difference_in_changes_between_members_as_percent_of_their_mean_size": 10.6}, "LC-ωPBE against HSE06": {"on_each_member's_sign": {"agree": 3, "disagree": 0}, "on_each_pair's_order": {"agree": 3, "disagree": 0}, "mean_difference": 0.07, "mean_absolute_difference_as_percent_of_the_mean_size": 5.0, "mean_absolute_difference_in_changes_between_members_as_percent_of_their_mean_size": 3.9}, "r²SCAN against HSE06": {"on_each_member's_sign": {"agree": 3, "disagree": 0}, "on_each_pair's_order": {"agree": 3, "disagree": 0}, "mean_difference": 0.00667, "mean_absolute_difference_as_percent_of_the_mean_size": 7.2, "mean_absolute_difference_in_changes_between_members_as_percent_of_their_mean_size": 12.8}, "r²SCAN+rVV10 against HSE06": {"on_each_member's_sign": {"agree": 3, "disagree": 0}, "on_each_pair's_order": {"agree": 3, "disagree": 0}, "mean_difference": -0.0167, "mean_absolute_difference_as_percent_of_the_mean_size": 6.4, "mean_absolute_difference_in_changes_between_members_as_percent_of_their_mean_size": 11.1}, "RPBE against HSE06": {"on_each_member's_sign": {"agree": 3, "disagree": 0}, "on_each_pair's_order": {"agree": 3, "disagree": 0}, "mean_difference": 0.0867, "mean_absolute_difference_as_percent_of_the_mean_size": 6.2, "mean_absolute_difference_in_changes_between_members_as_percent_of_their_mean_size": 3.9}}}, {"quantity": "the reverse barrier, in eV", "methods_and_checks": ["Plane-wave PAW DFT, with waves that fade out about a cutoff of 510 eV and end at 561, the one k-point (¼, ¼, ¼) and 0.01 eV of Gaussian smearing. A learned potential proposed each route, and r²SCAN and HSE06 each relaxed its ends and its elastic band, unless a member's note says otherwise. The other hybrids are single points on HSE06's path, and the other functionals on r²SCAN's. Each member has its own lowest route, so the partner atoms can differ, as well as what the series changes. A route has a start and an end. Each is this route's own local minimum, with the reactants or the products side by side, and their lowest form can lie well under it. A site alone was relaxed once from the clean stack's structure, with no search for lower forms. Against 10 measured activation energies of H₂'s reaction with dangling bonds and of the H's loss, with zero-point terms, HSE06 was 0.35 eV off on average (16% of their size). That missed our marks, but beat predicting no change between like cases. The others' mean misses were: HISS 0.36 eV (17%), r²SCAN 0.39 eV (18%). At the Si and Ge of a channel, its barriers counted from H₂ in the gas were on average 0.33 eV too low (21%), and its energies to free an H atom 0.48 eV too high (18%). Some of the measured barriers count from H₂ dissolved in the oxide, which could move that first error by 0.1 eV (6%) either way. Those are all in Si, SiGe, SiC or SiO₂, and no other material's, passivant's or step's energy was checked."], "members": [{"member": "a dangling bond on C, backed by three Si, at H184, 0.8 Å into the 4H-SiC from interface 2, the C face, (000-1), of 4H-SiC under SiO₂", "note": "In HSE06 and r²SCAN the step between the relaxed ends differs from its name, as Si201–S283 also forms. In HSE06 and r²SCAN the end lies under 0.03 eV below the top, and so is hardly a minimum.", "HSE06": 0.02, "HISS": 0.06, "LC-ωPBE": 0.09, "r²SCAN": 0.0, "r²SCAN+rVV10": 0.0, "RPBE": 0.0}, {"member": "a dangling bond on Si, backed by three C, at H183, 0.8 Å into the 4H-SiC from interface 1, the Si face, (0001), of 4H-SiC under SiO₂", "note": "In HSE06 the path passes a well of at least 0.23 eV, so it is more than one step, and only one of its tops was climbed. In r²SCAN the end lies under 0.03 eV below the top, and so is hardly a minimum. In r²SCAN the path passes a well of at least 0.21 eV, so it is more than one step, and only one of its tops was climbed.", "HSE06": 0.07, "HISS": 0.11, "LC-ωPBE": 0.15, "r²SCAN": 0.02, "r²SCAN+rVV10": 0.03, "RPBE": 0.05}, {"member": "a dangling bond on Si, backed by three O, at H189, 4.6 Å into the amorphous SiO₂ from interface 1, the Si face, (0001), of 4H-SiC under SiO₂", "note": "In HSE06 the program warned that an end may lie above its minimum, which would make the barrier from it too low. In HSE06 the path dips at least 0.18 eV under its start on that side of the top, so the barrier from that dip is higher.", "HSE06": 0.09, "HISS": 0.16, "LC-ωPBE": 0.2, "r²SCAN": 0.05, "r²SCAN+rVV10": 0.06, "RPBE": 0.0}], "agreement": {"margin": 0.05, "all methods": {"on_each_member's_sign": {"agree": 0, "disagree": 0, "too_close_to_tell": 3}, "on_each_pair's_order": {"agree": 0, "disagree": 0, "too_close_to_tell": 3}}, "HISS against HSE06": {"on_each_member's_sign": {"agree": 2, "disagree": 0, "too_close_to_tell": 1}, "on_each_pair's_order": {"agree": 1, "disagree": 0, "too_close_to_tell": 2}, "mean_difference": 0.05, "mean_absolute_difference_as_percent_of_the_mean_size": 83.3, "mean_absolute_difference_in_changes_between_members_as_percent_of_their_mean_size": null}, "LC-ωPBE against HSE06": {"on_each_member's_sign": {"agree": 2, "disagree": 0, "too_close_to_tell": 1}, "on_each_pair's_order": {"agree": 1, "disagree": 0, "too_close_to_tell": 2}, "mean_difference": 0.0867, "mean_absolute_difference_as_percent_of_the_mean_size": 144.4, "mean_absolute_difference_in_changes_between_members_as_percent_of_their_mean_size": null}, "r²SCAN against HSE06": {"on_each_member's_sign": {"agree": 0, "disagree": 0, "too_close_to_tell": 3}, "on_each_pair's_order": {"agree": 0, "disagree": 0, "too_close_to_tell": 3}, "mean_difference": -0.0367, "mean_absolute_difference_as_percent_of_the_mean_size": 61.1, "mean_absolute_difference_in_changes_between_members_as_percent_of_their_mean_size": null}, "r²SCAN+rVV10 against HSE06": {"on_each_member's_sign": {"agree": 1, "disagree": 0, "too_close_to_tell": 2}, "on_each_pair's_order": {"agree": 1, "disagree": 0, "too_close_to_tell": 2}, "mean_difference": -0.03, "mean_absolute_difference_as_percent_of_the_mean_size": 50.0, "mean_absolute_difference_in_changes_between_members_as_percent_of_their_mean_size": null}, "RPBE against HSE06": {"on_each_member's_sign": {"agree": 0, "disagree": 0, "too_close_to_tell": 3}, "on_each_pair's_order": {"agree": 0, "disagree": 0, "too_close_to_tell": 3}, "mean_difference": -0.0433, "mean_absolute_difference_as_percent_of_the_mean_size": 72.2, "mean_absolute_difference_in_changes_between_members_as_percent_of_their_mean_size": null}}}, {"quantity": "the reaction energy, in eV", "methods_and_checks": ["Plane-wave PAW DFT, with waves that fade out about a cutoff of 510 eV and end at 561, the one k-point (¼, ¼, ¼) and 0.01 eV of Gaussian smearing. A learned potential proposed each route, and r²SCAN and HSE06 each relaxed its ends and its elastic band, unless a member's note says otherwise. The other hybrids are single points on HSE06's path, and the other functionals on r²SCAN's. Each member has its own lowest route, so the partner atoms can differ, as well as what the series changes. A route has a start and an end. Each is this route's own local minimum, with the reactants or the products side by side, and their lowest form can lie well under it. A site alone was relaxed once from the clean stack's structure, with no search for lower forms. Against 10 measured activation energies of H₂'s reaction with dangling bonds and of the H's loss, with zero-point terms, HSE06 was 0.35 eV off on average (16% of their size). That missed our marks, but beat predicting no change between like cases. The others' mean misses were: HISS 0.36 eV (17%), r²SCAN 0.39 eV (18%). At the Si and Ge of a channel, its barriers counted from H₂ in the gas were on average 0.33 eV too low (21%), and its energies to free an H atom 0.48 eV too high (18%). Some of the measured barriers count from H₂ dissolved in the oxide, which could move that first error by 0.1 eV (6%) either way. Those are all in Si, SiGe, SiC or SiO₂, and no other material's, passivant's or step's energy was checked."], "members": [{"member": "a dangling bond on C, backed by three Si, at H184, 0.8 Å into the 4H-SiC from interface 2, the C face, (000-1), of 4H-SiC under SiO₂", "note": "In HSE06 and r²SCAN the step between the relaxed ends differs from its name, as Si201–S283 also forms. In HSE06 and r²SCAN the end lies under 0.03 eV below the top, and so is hardly a minimum.", "HSE06": 2.14, "HISS": 2.28, "LC-ωPBE": 2.18, "r²SCAN": 2.32, "r²SCAN+rVV10": 2.27, "RPBE": 2.28}, {"member": "a dangling bond on Si, backed by three C, at H183, 0.8 Å into the 4H-SiC from interface 1, the Si face, (0001), of 4H-SiC under SiO₂", "note": "In HSE06 the path passes a well of at least 0.23 eV, so it is more than one step, and only one of its tops was climbed. In r²SCAN the end lies under 0.03 eV below the top, and so is hardly a minimum. In r²SCAN the path passes a well of at least 0.21 eV, so it is more than one step, and only one of its tops was climbed.", "HSE06": 1.59, "HISS": 1.59, "LC-ωPBE": 1.56, "r²SCAN": 1.58, "r²SCAN+rVV10": 1.55, "RPBE": 1.67}, {"member": "a dangling bond on Si, backed by three O, at H189, 4.6 Å into the amorphous SiO₂ from interface 1, the Si face, (0001), of 4H-SiC under SiO₂", "note": "In HSE06 the program warned that an end may lie above its minimum, which would make the barrier from it too low. In HSE06 the path dips at least 0.18 eV under its start on that side of the top, so the barrier from that dip is higher.", "HSE06": 0.28, "HISS": 0.19, "LC-ωPBE": 0.22, "r²SCAN": 0.24, "r²SCAN+rVV10": 0.23, "RPBE": 0.45}], "agreement": {"margin": 0.05, "all methods": {"on_each_member's_sign": {"agree": 3, "disagree": 0}, "on_each_pair's_order": {"agree": 3, "disagree": 0}}, "HISS against HSE06": {"on_each_member's_sign": {"agree": 3, "disagree": 0}, "on_each_pair's_order": {"agree": 3, "disagree": 0}, "mean_difference": 0.0167, "mean_absolute_difference_as_percent_of_the_mean_size": 5.7, "mean_absolute_difference_in_changes_between_members_as_percent_of_their_mean_size": 12.4}, "LC-ωPBE against HSE06": {"on_each_member's_sign": {"agree": 3, "disagree": 0}, "on_each_pair's_order": {"agree": 3, "disagree": 0}, "mean_difference": -0.0167, "mean_absolute_difference_as_percent_of_the_mean_size": 3.2, "mean_absolute_difference_in_changes_between_members_as_percent_of_their_mean_size": 5.4}, "r²SCAN against HSE06": {"on_each_member's_sign": {"agree": 3, "disagree": 0}, "on_each_pair's_order": {"agree": 3, "disagree": 0}, "mean_difference": 0.0433, "mean_absolute_difference_as_percent_of_the_mean_size": 5.7, "mean_absolute_difference_in_changes_between_members_as_percent_of_their_mean_size": 11.8}, "r²SCAN+rVV10 against HSE06": {"on_each_member's_sign": {"agree": 3, "disagree": 0}, "on_each_pair's_order": {"agree": 3, "disagree": 0}, "mean_difference": 0.0133, "mean_absolute_difference_as_percent_of_the_mean_size": 5.5, "mean_absolute_difference_in_changes_between_members_as_percent_of_their_mean_size": 9.7}, "RPBE against HSE06": {"on_each_member's_sign": {"agree": 3, "disagree": 0}, "on_each_pair's_order": {"agree": 3, "disagree": 0}, "mean_difference": 0.13, "mean_absolute_difference_as_percent_of_the_mean_size": 9.7, "mean_absolute_difference_in_changes_between_members_as_percent_of_their_mean_size": 4.8}}}, {"quantity": "the top's height over the separated reactants, with the site neutral, any molecule in the gas and any carrier at the band edge of 4H-SiC, in eV", "methods_and_checks": ["Plane-wave PAW DFT, with waves that fade out about a cutoff of 510 eV and end at 561, the one k-point (¼, ¼, ¼) and 0.01 eV of Gaussian smearing. A learned potential proposed each route, and r²SCAN and HSE06 each relaxed its ends and its elastic band, unless a member's note says otherwise. The other hybrids are single points on HSE06's path, and the other functionals on r²SCAN's. Each member has its own lowest route, so the partner atoms can differ, as well as what the series changes. A route has a start and an end. Each is this route's own local minimum, with the reactants or the products side by side, and their lowest form can lie well under it. A site alone was relaxed once from the clean stack's structure, with no search for lower forms. Against 10 measured activation energies of H₂'s reaction with dangling bonds and of the H's loss, with zero-point terms, HSE06 was 0.35 eV off on average (16% of their size). That missed our marks, but beat predicting no change between like cases. The others' mean misses were: HISS 0.36 eV (17%), r²SCAN 0.39 eV (18%). At the Si and Ge of a channel, its barriers counted from H₂ in the gas were on average 0.33 eV too low (21%), and its energies to free an H atom 0.48 eV too high (18%). Some of the measured barriers count from H₂ dissolved in the oxide, which could move that first error by 0.1 eV (6%) either way. Those are all in Si, SiGe, SiC or SiO₂, and no other material's, passivant's or step's energy was checked."], "members": [{"member": "a dangling bond on C, backed by three Si, at H184, 0.8 Å into the 4H-SiC from interface 2, the C face, (000-1), of 4H-SiC under SiO₂", "note": "In HSE06 and r²SCAN the step between the relaxed ends differs from its name, as Si201–S283 also forms. In HSE06 and r²SCAN the end lies under 0.03 eV below the top, and so is hardly a minimum.", "HSE06": 2.72, "HISS": 2.76, "LC-ωPBE": 2.75, "r²SCAN": 2.59, "r²SCAN+rVV10": 2.17, "RPBE": 3.51}, {"member": "a dangling bond on Si, backed by three C, at H183, 0.8 Å into the 4H-SiC from interface 1, the Si face, (0001), of 4H-SiC under SiO₂", "note": "In HSE06 the path passes a well of at least 0.23 eV, so it is more than one step, and only one of its tops was climbed. In r²SCAN the end lies under 0.03 eV below the top, and so is hardly a minimum. In r²SCAN the path passes a well of at least 0.21 eV, so it is more than one step, and only one of its tops was climbed.", "HSE06": 2.51, "HISS": 2.47, "LC-ωPBE": 2.52, "r²SCAN": 2.22, "r²SCAN+rVV10": 1.82, "RPBE": 3.28}, {"member": "a dangling bond on Si, backed by three O, at H189, 4.6 Å into the amorphous SiO₂ from interface 1, the Si face, (0001), of 4H-SiC under SiO₂", "note": "In HSE06 the program warned that an end may lie above its minimum, which would make the barrier from it too low. In HSE06 the path dips at least 0.18 eV under its start on that side of the top, so the barrier from that dip is higher.", "HSE06": 0.65, "HISS": 0.6, "LC-ωPBE": 0.73, "r²SCAN": 0.35, "r²SCAN+rVV10": 0.01, "RPBE": 1.19}], "agreement": {"margin": 0.05, "all methods": {"on_each_member's_sign": {"agree": 2, "disagree": 0, "too_close_to_tell": 1}, "on_each_pair's_order": {"agree": 3, "disagree": 0}}, "HISS against HSE06": {"on_each_member's_sign": {"agree": 3, "disagree": 0}, "on_each_pair's_order": {"agree": 3, "disagree": 0}, "mean_difference": -0.0167, "mean_absolute_difference_as_percent_of_the_mean_size": 2.2, "mean_absolute_difference_in_changes_between_members_as_percent_of_their_mean_size": 4.3}, "LC-ωPBE against HSE06": {"on_each_member's_sign": {"agree": 3, "disagree": 0}, "on_each_pair's_order": {"agree": 3, "disagree": 0}, "mean_difference": 0.04, "mean_absolute_difference_as_percent_of_the_mean_size": 2.0, "mean_absolute_difference_in_changes_between_members_as_percent_of_their_mean_size": 3.4}, "r²SCAN against HSE06": {"on_each_member's_sign": {"agree": 3, "disagree": 0}, "on_each_pair's_order": {"agree": 3, "disagree": 0}, "mean_difference": -0.24, "mean_absolute_difference_as_percent_of_the_mean_size": 12.2, "mean_absolute_difference_in_changes_between_members_as_percent_of_their_mean_size": 8.2}, "r²SCAN+rVV10 against HSE06": {"on_each_member's_sign": {"agree": 2, "disagree": 0, "too_close_to_tell": 1}, "on_each_pair's_order": {"agree": 3, "disagree": 0}, "mean_difference": -0.627, "mean_absolute_difference_as_percent_of_the_mean_size": 32.0, "mean_absolute_difference_in_changes_between_members_as_percent_of_their_mean_size": 6.8}, "RPBE against HSE06": {"on_each_member's_sign": {"agree": 3, "disagree": 0}, "on_each_pair's_order": {"agree": 3, "disagree": 0}, "mean_difference": 0.7, "mean_absolute_difference_as_percent_of_the_mean_size": 35.7, "mean_absolute_difference_in_changes_between_members_as_percent_of_their_mean_size": 12.1}}}]}